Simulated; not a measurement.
{"formula": "Y5RuPt2", "space_group": "Pbam", "property": "Bader charges", "method": {"name": "r²SCAN, with Bader's analysis of the density", "program": "our DFT code", "known_error": "In our tests on over 100 crystals, our DFT code's and VASP's mean charges of an element differed by 0.01 e in the median, and by about 0.3 e at most, in perchlorates, where our DFT code's match a calculation with all the electrons."}, "notes": ["Sites are numbered by element in the order of the structure's list, and are given only where an element's atoms differ by 0.05 e or more.", "A Bader charge is not an oxidation state: in a salt it's usually smaller, and in an alloy it also counts how the atoms share the space.", "Our own script averages the atoms' charges, and gives any maximum of the density on a bond between two like atoms of a non-metal or metalloid to those atoms.", "Electrons between the atoms, as in an electride, count as an atom's unless the density has a maximum there.", "The values leave out spin–orbit coupling."], "values": {"mean_charges_e": {"Y": 1.51, "Ru": -2.72, "Pt": -2.42}, "charges_of_unlike_sites_e": {"Y1": 1.51, "Y2": 1.59, "Y3": 1.44}, "mean_basin_volumes_Å3": {"Y": 17.2, "Ru": 36.3, "Pt": 36.4}}, "structure": {"cell": {"a": 7.72, "b": 11.953, "c": 4.232}, "sites": [["Y", "2a", 0, 0, 0], ["Y", "4g", 0.1629, 0.3004, 0], ["Y", "4h", 0.1749, 0.5903, 0.5], ["Ru", "2c", 0, 0.5, 0], ["Pt", "4h", 0.04, 0.8282, 0.5]], "relaxed_in": "r²SCAN", "starting_structure": "a calculated one from the Alexandria database"}, "ground_state": {"method": "r²SCAN", "program": "our DFT code", "energy_above_hull_meV_per_atom": 13, "magnetic_order": "none"}, "run_times": {"this_property": ["Our DFT code, r²SCAN single point with Bader charges (16 atoms, 240 k-points): 18 s on 16 vCPUs (AMD EPYC)."]}}